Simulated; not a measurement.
{"formula": "CuH", "space_group": "P6_3mc", "property": "relaxed structure and ground state", "method": {"name": "r²SCAN+D4", "program": "dft", "in_general": "The crystal is relaxed with density functional theory in a plane-wave PAW code, using r²SCAN+D4, with spin. That is r²SCAN, a meta-GGA functional, with the D4 correction for dispersion forces. DFT starts from a learned potential's guess (PET-MAD or PET-OMat) where that lies near the starting structure, and from the starting structure too where the guess goes far. A few collinear magnetic orders are tried wherever a moment survives, and the relaxation keeps the starting symmetry unless such an order lowers it. All this is at 0 K, for perfectly ordered crystals, without zero-point energy, spin–orbit coupling or a Hubbard U. D4 adds an attraction between pairs of atoms, whose strength goes by their elements, their numbers of neighbours and their estimated charges, and a term for triples. For many elements the pairs' strength can change abruptly with the number of neighbours, which put steps of up to 40 meV per atom in the energies of their measured crystals as we scaled the cells. Such steps turned up with Be, Na, Mg, K, Ca, Cr, Mn, Fe, Co, Ni, Rb, Sr, Tc, Ru, Pd, In, Sn, Cs, Ba, Eu, Re, Os, Tl and Pb, though seldom with some of them. Smaller ones, of up to about 7 meV per atom, also turned up with some of the other elements, most often Mo and W."}, "structure": {"cell": {"a": 2.822, "c": 4.525}, "sites": [["Cu", "2b", "1/3", "2/3", 0], ["H", "2b", "1/3", "2/3", 0.3803]], "relaxed_in": "r²SCAN+D4", "starting_structure": "a measured one from the Crystallography Open Database", "before_relaxation": {"space_group": "P6_3mc", "cell": {"a": 2.893, "c": 4.614}, "sites": [["Cu", "2b", "1/3", "2/3", 0], ["H", "2b", "1/3", "2/3", 0.385]]}}, "values": {"volume_Å3_per_atom": 7.8, "density_g_per_cm3": 6.87, "formation_energy_eV_per_atom": 0.118, "band_gap_eV": 0.75, "least_direct_gap_eV": 1.68, "magnetic_order": "none"}, "measured": ["Measured at an unlisted temperature: a = 2.893 Å and c = 4.614 Å (Wyckoff, Crystal Structures, volume 1, 1963; COD 9008866). The relaxed volume is 6.7% smaller. In the measured cell, the relaxed fractional coordinates put every atom within 0.02 Å of its measured place."], "notes_on_the_results": {"notes": ["Relaxed CuH: space group P6_3mc, 4 atoms in the primitive cell, 7.80 Å³ per atom, 6.87 g/cm³", "Neighbours: Cu has 4 H at 1.72 Å and 12 Cu (6 at 2.79 and 6 at 2.82 Å) [CuH₄ tetrahedron]. H has 4 Cu at 1.72 Å.", "Formation energy: 0.118 eV per atom, from fcc Cu (space group Fm-3m) and H₂ molecules.", "Magnetism: no moments survive from a start with parallel spins.", "Band gap (r²SCAN+D4): 0.75 eV, indirect, from a point near k = (0.24, 0.24, 0) to Γ. The least direct gap is 1.68 eV, at a point near k = (0.33, 0.32, 0). Here k is in the reciprocal axes of the conventional cell."]}, "run_times": {"this_calculation": ["r²SCAN+D4 single point, 3 runs (4 atoms): from 3 s (320 k-points, spin-polarised) to 3 s (1,352 k-points) on 4 vCPUs (AMD EPYC), summing to 9 s.", "r²SCAN+D4 relaxation (4 atoms, 726 k-points, 7 steps): 4 s on 4 vCPUs (AMD EPYC).", "r²SCAN+D4 single point with band energies, 5 runs (4 atoms, 847 k-points): from 3 s (bands at 33 k-points) to 4 s (bands at 301 k-points) on 4 vCPUs (AMD EPYC), summing to 16 s.", "Together these used 1.9 vCPU-minutes."]}}